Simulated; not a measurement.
{"formula": "BaBi2B4O10", "space_group": "P2_1/c", "property": "point defect", "of": {"defect": "N on O's site", "site": ["O", "4e", 0.1264, 0.6641, 0.3996]}, "method": {"name": "HSE06 supercell at one k-point, with the atoms held where r²SCAN left them after a search in PBEsol, and corrected for its size", "program": "VASP 6.6.1, with our DFT code for the band gap and the permittivities, and pydefect 0.10.1 for the correction"}, "notes": ["Each charge's spin was chosen at a k-point that splits degenerate levels, and in PBEsol unless another came close there, so a higher one may be the true one. Only the nearest neighbours are listed, so longer bonds may be left out.", "The remaining notes are on the crystal's structure and ground state.", "With spin–orbit coupling a gap in r²SCAN is usually too narrow, so it needn't be nearer the real one than the gap without."], "caution": "Some of these results are doubtful; see the notes after them.", "values": {"host_band_gap_eV": 4.7, "stable_charges": [3, 1, 0, -1], "transition_levels": [{"charges": "+3/+1", "above_valence_band_eV": 0.01, "below_conduction_band_eV": 4.69}, {"charges": "+1/0", "above_valence_band_eV": 0.41, "below_conduction_band_eV": 4.29}, {"charges": "0/-1", "above_valence_band_eV": 1.72, "below_conduction_band_eV": 2.98}]}, "structure": {"cell": {"a": 10.173, "b": 6.392, "c": 12.491, "beta": 102.99}, "sites": [["Ba", "4e", 0.1276, 0.0936, 0.3765], ["Bi", "4e", 0.273, 0.6493, 0.6283], ["Bi", "4e", 0.4834, 0.178, 0.6169], ["B", "4e", 0.0063, 0.1094, 0.1048], ["B", "4e", 0.1971, 0.1292, 0.659], ["B", "4e", 0.2166, 0.5842, 0.3276], ["B", "4e", 0.3879, 0.2049, 0.8297], ["O", "4e", 0.0556, 0.5818, 0.6374], ["O", "4e", 0.0889, 0.2353, 0.5766], ["O", "4e", 0.1264, 0.6641, 0.3996], ["O", "4e", 0.1323, 0.0083, 0.73], ["O", "4e", 0.2733, 0.5024, 0.0966], ["O", "4e", 0.2874, 0.7272, 0.7982], ["O", "4e", 0.2889, 0.2124, 0.2257], ["O", "4e", 0.313, 0.0653, 0.8885], ["O", "4e", 0.4385, 0.124, 0.4054], ["O", "4e", 0.4959, 0.0965, 0.7901]], "relaxed_in": "r²SCAN", "starting_structure": "a calculated one from the Materials Project"}, "ground_state": {"method": "r²SCAN", "program": "our DFT code", "energy_above_hull_meV_per_atom": 0, "magnetic_order": "none"}, "notes_on_the_results": {"notes": ["Charges from +3 to −1 were calculated, in a supercell of 136 atoms whose images lie 12.0 Å apart. There, at one mean-value k-point, away from Γ, VASP relaxed 20 defect structures with PBEsol, and then, with r²SCAN, the best at each charge that the defect held. A relaxation stops, often at its first step in the second functional, once it is predicted to gain under 4 meV more in the first or 8 meV in the second, and that gain is counted. One that runs out of steps may have up to 50 meV left. The size correction (after Kumagai and Oba) uses a static permittivity of 11.1 to 16.0 by axis. Of three sites it is on the one that is lowest at a charge of −1, by 0.04 and 0.36 eV in PBEsol. Its other charges were started only there, and on another site its levels may differ. Of the ten sites that O has, only three were calculated.", "VASP then ran HSE06 on five of the defect's structures and on the perfect cell, with the atoms held. Those are the states that were stable in r²SCAN or might become so, and the hybrid hasn't tested any other charge. The valence-band top is the perfect cell's highest level, moved by r²SCAN's step from its k-point to the true top, and the gap of 4.7 eV is HSE06's by our DFT code. These values leave out spin–orbit coupling, which narrows the ground state's gap by 0.41 eV.", "As the Fermi level rises through the gap, the defect's charge goes from +3 to +1, then 0, then −1. (+3/+1) lies 0.01 eV above the valence-band top and 4.69 eV below the conduction-band bottom. It takes more than one electron at once (negative U), and there the charge +2 lies 0.13 eV higher. (+1/0) lies 0.41 eV above the valence-band top and 4.29 eV below the conduction-band bottom. (0/−1) lies 1.72 eV above the valence-band top and 2.98 eV below the conduction-band bottom.", "Counting from the valence-band top, the study from r²SCAN's energies, in the same gap, has (0/−1) at 1.82 eV.", "At a charge of −1, it has 2 B at 1.41 to 1.51 Å, where O had 2 B at 1.38 to 1.51 Å. At a charge of 0, with one unpaired electron and 72% of the atoms' spin on one N, it has 2 B at 1.45 to 1.55 Å, where O had 2 B at 1.38 to 1.51 Å. At a charge of +1, with two unpaired electrons and 48% of the atoms' spin on one N, it has 2 B at 1.48 to 1.59 Å, where O had 2 B at 1.38 to 1.51 Å, and lies 0.3 Å off the site. At a charge of +3, it has 2 B at 1.48 to 1.70 Å and 1 O at 1.58 Å, where O had 2 B at 1.38 to 1.51 Å, and lies 0.7 Å off the site, and one O atom has moved 1.3 Å towards the defect's site.", "At a charge of +3, HSE06 leaves a force of 0.9 eV/Å, net of any in the perfect cell, on an atom, so that state might gain up to some tenths of an eV by relaxing.", "That near the valence-band top, and at so high a charge, (+3/+1) may not lie in the gap at all, given the error of the correction for the cell's size.", "The study in r²SCAN doesn't count a charge of +3 or +1, since a carrier is too loosely held there. By that study one hole traps itself in the perfect crystal, and gains 0.51 eV. So the last hole may belong or pass to the host, and those charges may not be stable. In such a compound of Bi, HSE06's gap may be too wide as well as too narrow, and the levels' depths err with it.", "The remaining notes are on the crystal's structure and ground state.", "The ground state's band edges weren't searched for again with spin–orbit coupling, so its gap with that may be too wide.", "Without spin–orbit coupling, a wide gap in r²SCAN of an oxide of Bi is typically within about 10% of the measured edge of absorption."], "on_the_method": {"known_error": "Only two deep acceptors' levels were checked, which were 0.06 and 0.13 eV deeper than measured."}}, "run_times": {"this_property": ["Our DFT code, r²SCAN single point (68 atoms, 18 k-points): 20 s on 16 vCPUs (AMD EPYC).", "Our DFT code, HSE06 single point with band energies (68 atoms, 12 k-points, bands at 2 k-points): 6.1 min on 32 vCPUs (AMD EPYC).", "Our DFT code, r²SCAN single point with band energies (68 atoms, 30 k-points, bands at 4 k-points): 18 s on 16 vCPUs (AMD EPYC).", "Our DFT code, r²SCAN DFPT Γ-point phonons, permittivity and Born charges with their ground state (68 atoms, 18 k-points, further k-points of its own for the field's response): 7.0 min on 16 vCPUs (AMD EPYC).", "pydefect, finite-size charge corrections, 28 runs: 2 to 6 s each on 4 vCPUs, summing to 84 s.", "Its runs, timed or not, include those on the perfect crystal, and the semilocal search for the defect's structures."]}}